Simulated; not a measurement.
{"material": "amorphous Co₇₆P₂₄", "nominal_atomic_percent": {"Co": 76.0, "P": 24.0}, "how_its_cells_were_made": "The learned potential PET-OMat-S 1.0 cooled 4 melts of about 100 atoms (starting temperature 1600 to 1800 K) at 18 to 19 K/ps, with its pressure corrected to DFT's, to 45% of their starting temperature, and then to 300 K in a few ps. VASP, in r²SCAN at one k-point, with collinear spin from a ferromagnetic start, then relaxed each glass's atoms and volume at 0 K. So fast a quench leaves more disorder than a real glass has, and the composition may really crystallise or unmix.", "cell": "Number 3 of 4. One cell's values scatter about the glass's.", "atoms_in_the_cell": {"Co": 76, "P": 24}, "structure": {"method": "A learned potential's quench, relaxed in r²SCAN by VASP.", "cubic_cell_side_angstrom": 10.276, "positions_angstrom": {"Co": [[6.19, 6.66, 8.3], [9.27, 7.46, 4.26], [0.04, 8.74, 6.52], [1.41, 9.29, 3.48], [2.81, 0.61, 7.11], [9.33, 3.02, 5.27], [2.64, 5.66, 0.66], [9.82, 0.06, 1.82], [8.56, 1.11, 8.61], [3.65, 6.12, 8.49], [0.99, 7.03, 2.3], [1.71, 2.56, 8.48], [5.66, 0.99, 4.41], [5.55, 2.54, 0.29], [7.34, 6.0, 3.19], [5.5, 9.34, 2.41], [8.07, 9.85, 0.36], [8.2, 7.46, 6.79], [2.57, 8.58, 5.94], [9.27, 0.56, 5.79], [6.25, 10.23, 9.14], [9.57, 7.9, 0.62], [6.3, 6.88, 5.58], [0.49, 1.31, 3.84], [4.62, 5.18, 6.29], [4.41, 1.47, 8.6], [7.31, 4.17, 9.8], [8.51, 4.27, 1.66], [3.07, 0.99, 4.57], [4.21, 3.98, 1.74], [5.2, 4.92, 3.87], [2.11, 6.08, 6.49], [7.98, 3.43, 7.49], [7.69, 0.56, 2.91], [2.37, 2.91, 2.81], [3.57, 3.84, 9.53], [8.42, 5.33, 5.46], [7.38, 9.24, 4.94], [2.83, 4.24, 4.97], [1.49, 5.12, 8.86], [4.01, 6.85, 4.57], [7.93, 8.41, 2.37], [0.1, 4.57, 7.05], [6.17, 8.86, 7.15], [7.99, 8.1, 9.05], [4.32, 9.99, 0.37], [4.18, 2.53, 6.26], [1.58, 3.34, 0.5], [2.83, 5.5, 3.0], [5.46, 3.92, 8.19], [10.25, 5.65, 0.2], [0.13, 7.03, 8.35], [0.64, 5.58, 4.49], [10.06, 9.4, 9.26], [6.43, 2.8, 2.7], [4.33, 1.39, 2.28], [6.81, 1.04, 6.77], [5.21, 5.54, 10.17], [3.93, 8.79, 8.41], [4.86, 9.07, 4.9], [3.12, 8.05, 1.89], [9.7, 3.55, 9.51], [8.14, 1.96, 0.72], [1.86, 7.73, 9.87], [2.23, 0.19, 9.5], [10.11, 2.52, 1.91], [8.57, 5.63, 8.5], [1.9, 0.86, 1.66], [7.64, 6.39, 0.48], [0.18, 1.35, 10.12], [6.43, 3.37, 5.37], [4.98, 6.6, 2.07], [1.47, 2.4, 6.03], [0.69, 4.68, 2.19], [6.13, 8.23, 0.23], [0.57, 0.59, 7.71]], "P": [[6.17, 7.73, 3.62], [10.13, 6.61, 6.19], [2.94, 4.08, 7.32], [6.32, 4.72, 1.58], [8.33, 9.61, 7.34], [1.19, 9.06, 1.15], [4.39, 2.88, 3.99], [6.25, 0.76, 1.29], [0.82, 3.47, 4.16], [9.23, 6.38, 2.25], [3.55, 9.81, 3.1], [4.37, 7.42, 6.7], [8.0, 3.95, 3.78], [1.69, 8.84, 7.98], [6.8, 5.13, 6.86], [6.69, 2.18, 8.74], [3.34, 1.91, 0.32], [1.23, 0.11, 5.56], [9.92, 2.46, 7.42], [1.94, 7.29, 4.25], [9.38, 9.62, 3.89], [4.83, 0.3, 6.51], [7.69, 1.64, 4.82], [4.06, 7.5, 10.27]]}}, "density": {"method": "The volume that VASP's r²SCAN gave after the learned potential's quench.", "known_error": "Against 31 measured amorphous metals it was 3% high on average, and its root-mean-square error in a change was 9%.", "g_per_cm3": 7.99}}